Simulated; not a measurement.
{"formula": "C12H8O4N2", "space_group": "P-1", "property": "effective masses", "method": {"name": "r²SCAN+rVV10 without spin–orbit coupling or phonons, as the bare bands' conductivity masses, averaged over each edge's carriers at 300 K", "program": "The DFT code and BoltzTraP2 26.3.1"}, "notes": ["A carrier's mass is the harmonic mean over directions.", "The distance to the next band is the least at one k-point, among the states within 0.1 eV of the edge.", "Coordinates of k are in the reciprocal axes of the conventional cell.", "The remaining notes are on the crystal's structure and ground state.", "In a crystal of molecules, the gap in r²SCAN+rVV10 was typically 35 to 45% narrower than by G₀W₀ in our tests."], "caution": "Some of these results are doubtful; see the notes after them.", "values": {"electron_mass_mₑ": 1.1, "electron_masses_by_direction_mₑ": {"at 7° from [01−1]": 0.53, "at 29° from [111]": 1.7, "at 6° from a": 5.6}, "electron_density_of_states_mass_mₑ": 1.6, "effective_density_of_conduction_states_at_300_K_per_cm3": 5.2e+19, "conduction_bottom_at": "zone-boundary point k = (0.5, −0.5, 0)", "distance_to_the_next_conduction_band_eV": 0.92, "hole_mass_mₑ": 5.5, "hole_masses_by_direction_mₑ": {"at 3° from [1−10]": 2.2, "at 34° from [11−1]": 21, "at 14° from [111]": 30}, "hole_density_of_states_mass_mₑ": 7.9, "effective_density_of_valence_states_at_300_K_per_cm3": 5.6e+20, "valence_top_at": "zone-boundary point k = (0, 0, 0.5)", "distance_to_the_next_valence_band_eV": 0.11}, "structure": {"cell": {"a": 3.58, "b": 6.266, "c": 10.703, "alpha": 100.03, "beta": 94.16, "gamma": 91.64}, "sites": [["C", "2i", -0.0045, 0.4389, 0.3212], ["C", "2i", 0.0543, 0.4511, 0.5563], ["C", "2i", 0.102, 0.4616, 0.7813], ["C", "2i", 0.2502, 0.2563, 0.7585], ["C", "2i", 0.2952, 0.1597, 0.6328], ["C", "2i", 0.3565, 0.1461, 0.8656], ["H", "2i", 0.0655, 0.5396, 0.8781], ["H", "2i", 0.1123, 0.2802, 0.309], ["H", "2i", 0.4135, 0.0009, 0.6117], ["H", "2i", 0.4057, 0.1032, 0.0871], ["O", "2i", 0.2857, 0.2202, 0.9757], ["O", "2i", 0.4703, 0.035, 0.1654], ["N", "2i", 0.1998, 0.254, 0.5341]], "relaxed_in": "r²SCAN+rVV10", "starting_structure": "a measured one from the Crystallography Open Database"}, "ground_state": {"method": "r²SCAN+rVV10", "program": "dft", "energy_above_hull_meV_per_atom": 211, "magnetic_order": "none"}, "notes_on_the_results": {"notes": ["HSE06 puts the valence top at Γ, so the holes' masses may differ from these.", "The remaining notes are on the crystal's structure and ground state.", "Its volume ends 7% smaller than in the measured structure from which it began. The calculation leaves out thermal and zero-point expansion."], "on_the_method": {"known_error": "We have no test on crystals of molecules or on bands as narrow as its holes', whose masses depend strongly on the functional, and whose real carriers often hop as small polarons."}}, "run_times": {"this_property": ["r²SCAN+rVV10 single point with band energies, 5 runs (26 atoms, 48 k-points): from 8 s (bands at 121 k-points) to 13 s (bands at 320 k-points) on 16 vCPUs (AMD EPYC), summing to 51 s.", "BoltzTraP2, band interpolation and Boltzmann transport (26 atoms, 4 bands, 645 irreducible k-points): 9 s on 4 vCPUs (Intel Xeon).", "Together these used 14 vCPU-minutes."]}}